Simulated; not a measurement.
{"material": "amorphous SiO₂/largely crystalline HfO₂ with an oxide layer of 75% Sn and 25% Ce", "family": "dipole layers between amorphous silica and largely crystalline hafnia", "design": {"dopant": "Sn", "codopant": "Ce", "share": 25}, "added_cations_1e14_per_cm2": {"Ce": 1.81, "Sn": 5.44}, "method": "Learned potentials made this structure. NEP89 quenched the two films, and PET-MAD relaxed them, and then, with every mass set to 25 u, melted the middle of the stack at 5000 K, held it at 3200 K for 4.5 ps, cooled it to 1400 K in 9 ps and then to 100 K, and relaxed it. r²SCAN at 500 eV (PAW, Γ point, dipole correction) then relaxed it for up to 12 steps, towards 0.12 eV/Å. Atoms tagged 0 stayed where the potentials put them, and those tagged 2 moved as one body. The undoped stacks' and crystalline oxides' values were calculated beforehand in the DFT code, with the same PAW files. A threshold shift is the vacuum step of a blank, which is the same stack with a layer of HfO₂, less this stack's.", "check_against_measurements": "This method missed its check: for six elements, differences between mean shifts were 0.32 V off, where 0.25 was allowed and predicting no change gives 0.44. That supports a large change's direction, and not its size. The other quantities are unchecked. No measured shift was compared for Ce. No measured shift was compared for Sn.", "limits": "There is no silicon channel, gate metal or fixed charge, and the layer was put at the interface by hand. The potentials have no explicit long-range electrostatics. PET-MAD's energies favour large dipoles more than r²SCAN's do, so it probably exaggerates differences between layers. The slab's free faces can set its gap. The melt's height is fixed by an assumed volume for each oxide, which the added thickness mostly repeats.", "note": "This is one small glass. Its step scatters from glass to glass by 0.6 to 1.2 V, depending on the layer, so only the mean of many is a prediction. A state's shares are as the DFT code divides it among the atoms, and another division would give other shares.", "zero_of_the_shifts": "The blank only adds HfO₂ to HfO₂, which should shift nothing, yet its vacuum step lies 0.26 ± 0.05 V from that of the stack with no layer, for an unknown cause. So the zero of these shifts is unsure by about that much, and those from the blank were mostly more negative than the measured ones. This layer's mean shift is negative from the blank and positive from the stack with no layer, so the calculation doesn't show which way it moves a threshold.", "threshold_shift_of_all_cells_V": {"mean": -0.17, "standard_error": 0.061, "cells": 120, "mean_from_the_stack_with_no_layer": 0.108}, "r2SCAN": {"vacuum_step_hafnia_less_silica_eV": -1.115, "slab_gap_eV": 0.97, "highest_filled_state_shares": {"Si": 0.0, "O": 0.95, "Hf": 0.04, "Sn": 0.0, "Ce": 0.0}, "lowest_empty_state_shares": {"Si": 0.01, "O": 0.29, "Hf": 0.01, "Sn": 0.25, "Ce": 0.45}, "threshold_shift_V": -0.578, "largest_force_left_eV_per_angstrom": 0.89, "dopants": {"Ce": {"effective_coordination_number": 4.55, "oxygen_bond_angstrom": 2.212, "share_of_its_oxygens_on_Si": 0.22, "share_of_its_oxygens_on_Hf": 0.44}, "Sn": {"effective_coordination_number": 4.67, "oxygen_bond_angstrom": 2.026, "share_of_its_oxygens_on_Si": 0.48, "share_of_its_oxygens_on_Hf": 0.44}}, "Si_O_Si_bridges": 42, "oxygens_on_one_Si": 13, "O_O_bonds": 0}, "structure_from_the_learned_potentials": {"cell_angstrom": [10.5, 10.5, 29.0], "elements": "Si O O O O O Si O O O O O Si Si O Si O O O Si O O O Si O Si Si Si O O Si Si O Si Si Si O O O Si Si O Si O O Si O O O O O Si O Si O O O O Si O Si O Si O O O O O O O O O O O O O O O Hf Hf O O O O O Hf Hf Hf Hf O O O O O O O Hf O Hf Hf O Hf O Hf Hf O O O O O Hf O O O O O O Hf O O O Hf O O Hf Hf O Hf O O Hf O Hf Hf O Hf O O O O O O Hf Hf O O O O O O Sn O Sn O O O Sn Ce Sn O O O O O Ce Sn O Sn", "tags": "110111110011111110000100100001110110001000001000001010101010001011100111111222121221212111212211212222212221112112122112121111122212212211122211111111111111111111111111", "positions_angstrom": [[0.116, 3.232, 10.692], [2.579, 5.61, 10.395], [5.498, 1.942, 7.585], [8.125, 10.423, 14.523], [0.763, 7.416, 17.874], [6.157, 7.461, 11.32], [2.616, 6.749, 9.255], [6.238, 8.002, 15.351], [8.62, 5.064, 6.486], [3.021, 6.167, 7.792], [8.498, 9.921, 11.979], [9.27, 7.015, 11.155], [5.122, 8.373, 10.449], [8.676, 5.694, 10.489], [2.286, 5.953, 12.896], [0.984, 1.747, 12.945], [7.364, 5.153, 11.283], [2.45, 4.68, 5.582], [6.457, 4.384, 7.814], [3.416, 8.642, 6.046], [3.221, 0.674, 7.225], [8.287, 5.98, 8.954], [1.993, 8.897, 6.842], [6.089, 3.212, 6.763], [4.427, 9.357, 11.517], [8.752, 9.887, 7.108], [2.376, 6.126, 6.277], [6.188, 8.374, 7.597], [5.011, 3.895, 5.76], [3.765, 1.69, 9.723], [3.208, 5.139, 11.848], [6.273, 6.05, 12.099], [9.232, 0.253, 5.808], [8.603, 0.585, 13.125], [2.458, 5.934, 14.686], [0.744, 7.982, 7.369], [3.233, 3.182, 7.578], [9.786, 8.64, 7.28], [1.198, 7.54, 8.911], [7.53, 5.58, 7.601], [8.826, 3.444, 6.387], [0.48, 1.343, 7.425], [0.002, 1.269, 5.866], [3.533, 9.895, 5.016], [3.296, 3.487, 11.783], [3.462, 3.5, 5.979], [7.404, 2.807, 5.915], [4.726, 8.61, 6.98], [8.807, 0.345, 8.427], [3.287, 2.171, 5.072], [3.842, 10.298, 14.394], [3.953, 1.818, 8.127], [3.215, 1.634, 16.646], [2.821, 0.724, 5.619], [1.563, 3.11, 9.945], [9.991, 2.781, 5.459], [9.829, 4.57, 10.41], [9.069, 2.975, 7.929], [7.473, 7.061, 14.848], [6.768, 6.92, 7.179], [9.789, 1.638, 8.486], [0.836, 6.633, 6.439], [2.721, 2.346, 10.792], [7.237, 9.408, 6.934], [3.838, 7.68, 9.718], [9.932, 1.892, 10.066], [0.333, 3.09, 12.286], [3.229, 7.18, 5.365], [1.272, 0.677, 5.105], [10.253, 0.767, 13.27], [7.844, 1.988, 12.988], [6.065, 8.775, 9.168], [1.016, 8.804, 20.03], [9.173, 5.349, 20.474], [9.009, 1.917, 20.256], [10.138, 5.38, 23.935], [2.081, 5.385, 23.974], [7.65, 3.637, 22.166], [2.492, 1.906, 18.629], [0.933, 0.13, 23.555], [9.111, 0.2, 18.306], [10.176, 3.629, 21.977], [2.083, 8.879, 23.974], [6.486, 0.066, 18.073], [4.883, 5.391, 23.916], [10.469, 0.14, 19.846], [3.514, 8.884, 22.44], [10.333, 3.726, 19.783], [2.53, 5.218, 18.413], [3.714, 8.894, 20.288], [4.885, 1.891, 23.918], [3.859, 0.116, 18.442], [10.175, 7.131, 21.978], [4.924, 7.136, 21.957], [1.009, 1.911, 20.092], [6.334, 1.848, 20.023], [8.766, 5.387, 22.462], [3.557, 7.065, 18.501], [8.766, 1.887, 22.462], [0.934, 7.132, 23.556], [7.652, 7.139, 22.166], [6.174, 0.139, 23.549], [4.883, 8.888, 23.914], [2.469, 8.92, 18.579], [0.935, 3.631, 23.556], [2.395, 0.131, 22.156], [4.923, 3.634, 21.961], [5.772, 5.397, 16.523], [8.611, 6.926, 18.606], [3.788, 5.333, 20.31], [6.176, 3.638, 23.549], [8.873, 7.742, 14.207], [6.27, 8.88, 20.147], [7.323, 5.389, 23.979], [3.773, 1.886, 20.302], [2.398, 3.634, 22.159], [10.139, 8.887, 23.934], [7.707, 8.797, 18.62], [6.446, 3.443, 18.101], [2.085, 1.88, 23.974], [5.361, 2.001, 15.047], [6.176, 7.139, 23.546], [6.272, 5.426, 19.706], [2.861, 5.803, 16.446], [5.074, 7.124, 19.85], [7.279, 5.392, 17.859], [1.264, 3.552, 18.185], [3.515, 1.884, 22.442], [7.326, 1.89, 23.984], [7.648, 0.14, 22.168], [5.199, 3.631, 19.792], [7.323, 8.89, 23.98], [3.514, 5.386, 22.442], [5.24, 0.132, 19.888], [2.395, 7.134, 22.155], [8.766, 8.89, 22.46], [8.993, 8.93, 20.268], [6.156, 7.438, 18.061], [3.776, 3.631, 18.387], [4.922, 0.137, 21.961], [10.143, 1.881, 23.93], [10.174, 0.127, 21.975], [10.23, 7.071, 19.806], [7.83, 2.02, 18.522], [8.311, 1.778, 16.414], [1.8, 1.982, 14.277], [1.037, 8.7, 12.525], [4.789, 5.453, 12.042], [3.737, 8.807, 16.723], [1.056, 5.496, 19.791], [9.621, 8.38, 12.468], [3.582, 7.205, 14.555], [3.473, 2.681, 15.028], [3.247, 4.471, 14.433], [6.853, 6.175, 13.607], [0.879, 6.391, 14.94], [10.199, 7.515, 16.106], [3.004, 8.962, 13.144], [7.3, 2.934, 14.79], [8.574, 8.71, 16.754], [8.312, 6.2, 16.016], [0.367, 9.414, 15.662], [1.359, 0.149, 18.3], [8.892, 3.81, 18.354], [4.869, 0.045, 16.299], [9.269, 0.0, 16.162], [2.056, 1.194, 11.773], [4.668, 7.024, 16.365]]}, "structure_after_r2SCAN": {"cell_angstrom": [10.5, 10.5, 29.0], "elements": "Si O O O O O Si O O O O O Si Si O Si O O O Si O O O Si O Si Si Si O O Si Si O Si Si Si O O O Si Si O Si O O Si O O O O O Si O Si O O O O Si O Si O Si O O O O O O O O O O O O O O O Hf Hf O O O O O Hf Hf Hf Hf O O O O O O O Hf O Hf Hf O Hf O Hf Hf O O O O O Hf O O O O O O Hf O O O Hf O O Hf Hf O Hf O O Hf O Hf Hf O Hf O O O O O O Hf Hf O O O O O O Sn O Sn O O O Sn Ce Sn O O O O O Ce Sn O Sn", "tags": "110111110011111110000100100001110110001000001000001010101010001011100111111222121221212111212211212222212221112112122112121111122212212211122211111111111111111111111111", "positions_angstrom": [[0.219, 3.234, 10.645], [2.764, 5.54, 10.321], [5.498, 1.942, 7.585], [8.235, 10.784, 14.373], [1.294, 7.808, 17.605], [6.229, 7.463, 11.285], [2.657, 6.759, 9.251], [6.626, 8.221, 15.084], [8.62, 5.064, 6.486], [3.021, 6.167, 7.792], [8.754, 9.937, 11.769], [9.458, 7.052, 10.964], [5.15, 8.382, 10.472], [8.836, 5.698, 10.391], [2.493, 5.851, 12.802], [1.107, 1.84, 12.95], [7.563, 5.172, 11.243], [2.45, 4.68, 5.582], [6.457, 4.384, 7.814], [3.416, 8.642, 6.046], [3.221, 0.674, 7.225], [8.353, 5.991, 8.903], [1.993, 8.897, 6.842], [6.089, 3.212, 6.763], [4.562, 9.366, 11.628], [8.752, 9.887, 7.108], [2.376, 6.126, 6.277], [6.188, 8.374, 7.597], [5.011, 3.895, 5.76], [3.836, 1.621, 9.723], [3.428, 5.092, 11.754], [6.455, 6.06, 12.038], [9.232, 0.253, 5.808], [8.823, 0.61, 12.839], [2.817, 5.944, 14.508], [0.744, 7.982, 7.369], [3.233, 3.182, 7.578], [9.786, 8.64, 7.28], [1.221, 7.534, 8.922], [7.53, 5.58, 7.601], [8.826, 3.444, 6.387], [0.48, 1.343, 7.425], [0.002, 1.269, 5.866], [3.533, 9.895, 5.016], [3.486, 3.43, 11.761], [3.462, 3.5, 5.979], [7.404, 2.807, 5.915], [4.726, 8.61, 6.98], [8.807, 0.345, 8.427], [3.287, 2.171, 5.072], [4.051, 10.949, 14.127], [3.953, 1.818, 8.127], [3.779, 1.798, 16.412], [2.821, 0.724, 5.619], [1.678, 3.066, 9.96], [9.991, 2.781, 5.459], [10.003, 4.596, 10.307], [9.069, 2.975, 7.929], [7.832, 7.216, 14.609], [6.768, 6.92, 7.179], [9.789, 1.638, 8.486], [0.836, 6.633, 6.439], [2.842, 2.314, 10.79], [7.237, 9.408, 6.934], [3.811, 7.75, 9.79], [9.995, 1.898, 10.065], [0.4, 3.119, 12.252], [3.229, 7.18, 5.365], [1.272, 0.677, 5.105], [10.408, 0.784, 13.241], [8.139, 2.09, 12.637], [6.054, 8.779, 9.17], [1.604, 9.06, 19.805], [9.741, 5.596, 20.14], [9.591, 2.123, 19.947], [10.725, 5.61, 23.63], [2.668, 5.616, 23.669], [8.236, 3.868, 21.861], [3.063, 2.138, 18.365], [1.52, 0.36, 23.25], [9.817, 0.644, 17.833], [10.762, 3.86, 21.672], [2.669, 9.109, 23.669], [7.128, 0.335, 17.741], [5.47, 5.622, 23.611], [11.052, 0.397, 19.545], [4.1, 9.114, 22.134], [10.914, 3.972, 19.499], [3.132, 5.4, 18.172], [4.294, 9.069, 19.986], [5.471, 2.121, 23.612], [4.499, 0.203, 18.123], [10.762, 7.362, 21.673], [5.511, 7.366, 21.652], [1.599, 2.13, 19.819], [6.945, 2.088, 19.726], [9.353, 5.618, 22.157], [4.173, 7.312, 18.103], [9.352, 2.118, 22.157], [1.52, 7.362, 23.251], [8.238, 7.37, 21.861], [6.761, 0.37, 23.244], [5.47, 9.119, 23.608], [2.963, 9.101, 18.335], [1.522, 3.861, 23.252], [2.982, 0.362, 21.851], [5.51, 3.865, 21.656], [6.286, 5.654, 16.253], [9.22, 7.164, 18.224], [4.37, 5.597, 19.978], [6.762, 3.869, 23.244], [9.148, 7.969, 13.912], [6.861, 9.128, 19.853], [7.91, 5.619, 23.674], [4.387, 2.057, 19.978], [2.984, 3.865, 21.854], [10.725, 9.118, 23.629], [8.227, 8.993, 18.307], [7.028, 3.661, 17.774], [2.672, 2.111, 23.669], [5.826, 2.324, 14.87], [6.762, 7.369, 23.241], [6.851, 5.662, 19.397], [3.295, 5.989, 16.206], [5.638, 7.377, 19.56], [7.838, 5.607, 17.582], [1.862, 3.768, 17.938], [4.101, 2.114, 22.137], [7.912, 2.121, 23.679], [8.234, 0.371, 21.862], [5.799, 3.859, 19.506], [7.91, 9.121, 23.675], [4.1, 5.617, 22.137], [5.838, 0.373, 19.624], [2.982, 7.365, 21.85], [9.352, 9.12, 22.155], [9.57, 9.209, 19.873], [6.714, 7.703, 17.77], [4.374, 3.823, 18.119], [5.509, 0.368, 21.656], [10.73, 2.111, 23.625], [10.76, 0.358, 21.67], [10.798, 7.32, 19.531], [8.421, 2.259, 18.263], [8.964, 2.175, 15.964], [1.767, 2.15, 14.355], [1.34, 8.783, 12.235], [5.014, 5.361, 11.97], [4.102, 9.033, 16.197], [1.625, 5.767, 19.456], [9.957, 8.405, 12.189], [3.932, 7.256, 14.231], [3.7, 2.556, 14.614], [3.601, 4.438, 14.384], [7.125, 6.214, 13.512], [1.254, 6.515, 14.778], [10.633, 7.68, 15.914], [3.153, 9.224, 13.267], [7.668, 2.427, 14.531], [9.109, 9.027, 16.421], [8.78, 6.431, 15.746], [0.863, 9.534, 15.191], [1.973, 0.357, 18.02], [9.478, 4.029, 18.056], [5.37, 0.201, 16.128], [9.907, 0.25, 15.806], [2.182, 1.227, 11.847], [5.066, 7.189, 16.053]]}, "run_times": ["melt and quench of 2 cells with the learned potential PET-MAD, 64 runs (168 atoms): 2,030 to 7,468 s each on 4 vCPUs (AMD EPYC, Intel Xeon).", "r²SCAN relaxation, 128 runs (168 atoms): 374 to 7,427 s each on 16 vCPUs (AMD EPYC, Intel Xeon).", "HSE06 single point, 3 runs (168 atoms): 549 to 1,929 s each on 16 vCPUs (AMD EPYC, Intel Xeon)."]}